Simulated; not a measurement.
{"material": "amorphous SiO₂/largely crystalline HfO₂ with an oxide layer of 75% Dy and 25% Tl", "family": "dipole layers between amorphous silica and largely crystalline hafnia", "design": {"dopant": "Tl", "codopant": "Dy", "share": 75}, "added_cations_1e14_per_cm2": {"Dy": 5.44, "Tl": 1.81}, "method": "Learned potentials made this structure. NEP89 quenched the two films, and PET-MAD relaxed them, and then, with every mass set to 25 u, melted the middle of the stack at 5000 K, held it at 3200 K for 4.5 ps, cooled it to 1400 K in 9 ps and then to 100 K, and relaxed it. r²SCAN in our DFT code at 500 eV (PAW, Γ point, dipole correction) then relaxed it for up to 12 steps, towards 0.12 eV/Å. Atoms tagged 0 stayed where the potentials put them, and those tagged 2 moved as one body. The undoped stacks' and crystalline oxides' values were calculated beforehand in our DFT code, with the same PAW files. A threshold shift is the vacuum step of a blank, which is the same stack with a layer of HfO₂, less this stack's. The learned potential is poor for open 4f shells, so it melted Y in place of Dy, and only the DFT relaxation tells the two apart. There Dy is trivalent, with its 4f electrons held in the core, so their levels are left out of the gap.", "check_against_measurements": "This method missed its check: for six elements, differences between mean shifts were 0.32 V off, where 0.25 was allowed and predicting no change gives 0.44. That supports a large change's direction, and not its size. The other quantities are unchecked. Measured with Dy alone, in other stacks: about −0.25 V from a 1 nm cap, of which an unknown share reached the interface (Van Elshocht et al., Journal of Vacuum Science and Technology B 27, 209, 2009). No measured shift was compared for Tl.", "limits": "There is no silicon channel, gate metal or fixed charge, and the layer was put at the interface by hand. The potentials have no explicit long-range electrostatics. PET-MAD's energies favour large dipoles more than r²SCAN's do, so it probably exaggerates differences between layers. The slab's free faces can set its gap. The melt's height is fixed by an assumed volume for each oxide, which the added thickness mostly repeats.", "note": "This is one small glass. Its step scatters from glass to glass by 0.6 to 1.2 V, depending on the layer, so only the mean of many is a prediction. A state's shares are as our DFT code divides it among the atoms, and another division would give other shares.", "caution": "Some of these results are doubtful; see the notes after them.", "zero_of_the_shifts": "The blank only adds HfO₂ to HfO₂, which should shift nothing, yet its vacuum step lies 0.26 ± 0.05 V from that of the stack with no layer, for an unknown cause. So the zero of these shifts is unsure by about that much, and those from the blank were mostly more negative than the measured ones.", "threshold_shift_of_all_cells_V": {"mean": -0.504, "standard_error": 0.078, "cells": 124, "mean_from_the_stack_with_no_layer": -0.222}, "r2SCAN": {"vacuum_step_hafnia_less_silica_eV": -0.31, "slab_gap_eV": 3.434, "highest_filled_state_shares": {"O": 0.96, "Si": 0.0, "Hf": 0.04, "Dy": 0.0, "Tl": 0.0}, "lowest_empty_state_shares": {"O": 0.38, "Si": 0.03, "Hf": 0.02, "Dy": 0.02, "Tl": 0.54}, "threshold_shift_V": -0.487, "largest_force_left_eV_per_angstrom": 0.082, "dopants": {"Dy": {"effective_coordination_number": 5.11, "oxygen_bond_angstrom": 2.243, "share_of_its_oxygens_on_Si": 0.45, "share_of_its_oxygens_on_Hf": 0.59}, "Tl": {"effective_coordination_number": 4.94, "oxygen_bond_angstrom": 2.844, "share_of_its_oxygens_on_Si": 0.8, "share_of_its_oxygens_on_Hf": 0.2}}, "Si_O_Si_bridges": 41, "oxygens_on_one_Si": 15, "O_O_bonds": 0}, "structure_from_the_learned_potentials": {"cell_angstrom": [10.5, 10.5, 29.0], "elements": "O Si O O Si O O O Si O O O Si Si O O Si O O Si Si Si O O O O O O O Si Si O O Si O Si Si O Si O O O O O O O Si O O Si O Si O Si O Si O O O Si O O O Si O O Si Si O O O O O O Hf O O Hf O Hf O Hf O O Hf O O O O O O Hf O O Hf Hf O O Hf O Hf O O O O O O Hf Hf Hf O Hf O Hf Hf O Hf O O O O Hf O O O Hf Hf O O Hf O O O Hf O O Hf O O O Hf O O O O Dy Tl O O O O O Tl O Dy Dy O O Dy O Dy Dy", "tags": "111010011110011110000000011011011100110100001000111110100110100100001011222122221211212122112121111122112111112221121122112212211222121112221221111111111111111111", "positions_angstrom": [[0.988, 8.145, 12.97], [2.116, 6.81, 17.392], [6.886, 6.718, 8.525], [5.727, 4.44, 7.218], [4.615, 7.22, 13.144], [9.86, 3.636, 5.818], [4.069, 10.345, 7.557], [7.521, 8.34, 10.448], [2.118, 1.612, 10.848], [6.952, 3.725, 9.518], [5.893, 7.29, 12.112], [3.89, 1.062, 5.214], [5.192, 7.603, 6.002], [10.331, 3.841, 14.062], [0.65, 4.952, 9.92], [3.003, 6.162, 9.322], [1.392, 6.268, 9.262], [2.062, 2.992, 5.567], [9.553, 6.292, 5.976], [6.739, 4.906, 8.376], [4.602, 10.347, 6.012], [10.162, 10.208, 6.444], [0.714, 2.523, 7.754], [4.682, 3.587, 5.13], [3.867, 2.398, 7.473], [9.27, 2.621, 14.319], [2.177, 0.667, 12.096], [0.279, 1.008, 5.647], [8.761, 1.98, 9.025], [7.826, 8.002, 8.86], [3.622, 2.554, 5.853], [1.126, 7.46, 10.38], [5.514, 9.853, 11.632], [8.214, 1.622, 15.05], [6.201, 0.14, 6.179], [4.479, 6.776, 8.846], [1.769, 7.286, 11.892], [0.615, 1.5, 10.182], [4.22, 1.172, 8.499], [3.228, 1.223, 9.749], [7.399, 4.626, 5.242], [4.439, 8.884, 5.304], [8.222, 4.952, 7.689], [5.248, 6.187, 5.208], [5.811, 1.41, 8.991], [1.017, 6.368, 7.684], [5.783, 4.693, 5.626], [9.318, 7.638, 8.312], [1.931, 5.621, 12.061], [1.024, 4.413, 11.41], [4.887, 8.059, 9.787], [5.95, 8.455, 10.956], [3.388, 6.505, 16.52], [8.778, 4.847, 6.143], [8.771, 0.12, 15.265], [7.301, 9.563, 6.682], [8.658, 9.953, 5.903], [2.191, 3.261, 11.203], [3.354, 7.672, 12.091], [10.303, 7.266, 7.068], [7.321, 1.57, 11.145], [10.142, 0.188, 7.998], [4.367, 7.405, 7.373], [7.212, 2.126, 9.624], [7.586, 9.566, 8.284], [0.325, 8.695, 6.414], [10.347, 1.604, 8.766], [0.586, 2.57, 6.139], [10.295, 4.077, 12.389], [6.732, 8.081, 6.279], [0.499, 1.632, 16.866], [5.219, 5.407, 9.428], [8.757, 9.462, 21.855], [5.257, 6.74, 22.055], [1.758, 8.214, 23.44], [7.622, 8.068, 18.729], [3.499, 1.818, 23.864], [0.004, 0.377, 22.334], [5.25, 4.21, 21.858], [0.004, 5.626, 22.341], [6.253, 10.483, 17.089], [5.26, 8.213, 23.445], [3.654, 5.196, 20.213], [3.24, 0.089, 20.134], [7.005, 0.376, 22.342], [6.304, 7.208, 16.718], [7.003, 1.815, 23.869], [3.782, 0.736, 16.864], [0.007, 9.509, 23.808], [1.755, 6.739, 22.052], [8.748, 5.39, 17.847], [8.697, 4.511, 19.65], [1.754, 1.49, 22.048], [6.881, 5.694, 20.152], [8.751, 2.962, 23.445], [1.642, 9.011, 19.796], [8.916, 10.159, 17.932], [5.327, 5.034, 18.082], [5.761, 1.207, 12.4], [9.025, 7.911, 15.967], [1.752, 2.961, 23.442], [7.01, 9.509, 23.818], [4.845, 8.596, 18.79], [9.545, 2.728, 19.037], [3.507, 7.069, 23.864], [6.895, 1.461, 14.058], [0.979, 7.677, 16.616], [5.311, 3.857, 19.705], [0.688, 1.575, 18.805], [5.908, 6.953, 18.709], [0.004, 1.814, 23.865], [3.505, 5.626, 22.339], [8.756, 6.74, 22.054], [5.379, 1.475, 15.763], [1.803, 4.842, 19.601], [8.754, 1.492, 22.052], [8.838, 9.317, 19.809], [1.584, 0.066, 14.911], [3.509, 9.512, 23.816], [0.008, 7.067, 23.869], [10.483, 5.322, 20.249], [4.509, 0.085, 18.614], [5.262, 9.46, 21.859], [5.255, 1.488, 22.055], [5.224, 2.016, 18.833], [8.758, 8.213, 23.442], [7.004, 5.625, 22.343], [0.001, 0.206, 20.233], [1.454, 10.12, 18.187], [3.504, 0.376, 22.338], [6.995, 4.258, 23.819], [1.761, 9.461, 21.855], [4.464, 3.206, 15.761], [5.251, 2.964, 23.444], [7.234, 0.147, 20.146], [10.403, 8.109, 19.776], [7.493, 8.882, 16.876], [8.746, 4.212, 21.861], [7.009, 7.066, 23.87], [1.752, 4.21, 21.858], [9.938, 6.194, 16.563], [10.497, 4.258, 23.815], [3.5, 4.261, 23.816], [1.206, 5.407, 17.614], [1.321, 3.483, 14.441], [4.259, 4.683, 11.387], [9.01, 7.437, 13.242], [4.861, 2.802, 11.823], [2.354, 7.248, 18.939], [4.532, 8.276, 14.302], [9.815, 5.2, 14.827], [4.424, 0.841, 14.083], [9.737, 0.344, 12.317], [7.174, 3.22, 19.849], [2.255, 1.996, 15.665], [0.169, 9.853, 16.352], [2.045, 2.991, 19.066], [7.4, 2.263, 16.316], [2.938, 9.711, 13.572], [4.567, 5.636, 13.493], [7.564, 1.55, 18.522], [4.963, 5.37, 15.875]]}, "structure_after_r2SCAN": {"cell_angstrom": [10.5, 10.5, 29.0], "elements": "O Si O O Si O O O Si O O O Si Si O O Si O O Si Si Si O O O O O O O Si Si O O Si O Si Si O Si O O O O O O O Si O O Si O Si O Si O Si O O O Si O O O Si O O Si Si O O O O O O Hf O O Hf O Hf O Hf O O Hf O O O O O O Hf O O Hf Hf O O Hf O Hf O O O O O O Hf Hf Hf O Hf O Hf Hf O Hf O O O O Hf O O O Hf Hf O O Hf O O O Hf O O Hf O O O Hf O O O O Dy Tl O O O O O Tl O Dy Dy O O Dy O Dy Dy", "tags": "111010011110011110000000011011011100110100001000111110100110100100001011222122221211212122112121111122112111112221121122112212211222121112221221111111111111111111", "positions_angstrom": [[1.01, 8.079, 12.95], [2.092, 6.61, 17.222], [6.888, 6.719, 8.518], [5.727, 4.44, 7.218], [4.628, 7.101, 13.088], [9.86, 3.636, 5.818], [4.069, 10.345, 7.557], [7.521, 8.326, 10.44], [2.107, 1.568, 10.821], [6.95, 3.723, 9.509], [5.918, 7.239, 12.083], [3.89, 1.062, 5.214], [5.192, 7.603, 6.002], [10.3, 3.656, 13.92], [0.668, 4.891, 9.866], [3.012, 6.129, 9.303], [1.4, 6.225, 9.248], [2.062, 2.992, 5.567], [9.553, 6.292, 5.976], [6.739, 4.906, 8.376], [4.602, 10.347, 6.012], [10.162, 10.208, 6.444], [0.714, 2.523, 7.754], [4.682, 3.587, 5.13], [3.867, 2.398, 7.473], [9.253, 2.438, 14.187], [2.184, 0.569, 12.027], [0.279, 1.008, 5.647], [8.758, 1.997, 8.976], [7.826, 8.001, 8.857], [3.622, 2.554, 5.853], [1.124, 7.398, 10.37], [5.468, 9.794, 11.615], [8.2, 1.453, 14.935], [6.201, 0.14, 6.179], [4.479, 6.776, 8.846], [1.758, 7.192, 11.879], [0.604, 1.485, 10.175], [4.22, 1.172, 8.499], [3.217, 1.189, 9.727], [7.399, 4.626, 5.242], [4.439, 8.884, 5.304], [8.222, 4.952, 7.689], [5.248, 6.187, 5.208], [5.807, 1.41, 8.965], [1.017, 6.368, 7.684], [5.783, 4.693, 5.626], [9.318, 7.638, 8.312], [1.868, 5.536, 12.056], [0.995, 4.331, 11.359], [4.88, 8.052, 9.779], [5.954, 8.416, 10.945], [3.358, 6.281, 16.348], [8.778, 4.847, 6.143], [8.738, -0.057, 15.128], [7.301, 9.563, 6.682], [8.658, 9.953, 5.903], [2.191, 3.209, 11.168], [3.36, 7.536, 12.04], [10.303, 7.266, 7.068], [7.303, 1.549, 11.106], [10.142, 0.188, 7.998], [4.367, 7.405, 7.373], [7.22, 2.123, 9.604], [7.586, 9.566, 8.284], [0.325, 8.695, 6.414], [10.347, 1.604, 8.766], [0.586, 2.57, 6.139], [10.226, 3.956, 12.262], [6.732, 8.081, 6.279], [0.51, 1.445, 16.682], [5.229, 5.403, 9.41], [8.745, 9.256, 21.666], [5.246, 6.533, 21.865], [1.746, 8.007, 23.251], [7.635, 7.872, 18.538], [3.488, 1.611, 23.675], [-0.008, 0.171, 22.145], [5.239, 4.004, 21.669], [-0.008, 5.42, 22.152], [6.261, 10.305, 16.939], [5.248, 8.006, 23.256], [3.651, 4.984, 20.014], [3.22, -0.111, 19.924], [6.994, 0.169, 22.152], [6.314, 7.008, 16.536], [6.991, 1.609, 23.68], [3.768, 0.521, 16.7], [-0.004, 9.302, 23.618], [1.744, 6.532, 21.863], [8.73, 5.207, 17.687], [8.698, 4.293, 19.483], [1.742, 1.283, 21.859], [6.891, 5.494, 19.97], [8.74, 2.756, 23.256], [1.62, 8.809, 19.618], [8.923, 9.965, 17.754], [5.362, 4.832, 17.905], [5.76, 1.155, 12.319], [9.018, 7.725, 15.773], [1.74, 2.755, 23.252], [6.999, 9.302, 23.628], [4.873, 8.386, 18.612], [9.539, 2.518, 18.85], [3.495, 6.863, 23.675], [6.864, 1.328, 13.974], [0.97, 7.493, 16.448], [5.307, 3.651, 19.525], [0.69, 1.373, 18.615], [5.94, 6.75, 18.533], [-0.008, 1.608, 23.676], [3.493, 5.42, 22.15], [8.744, 6.533, 21.864], [5.367, 1.333, 15.685], [1.797, 4.628, 19.436], [8.742, 1.286, 21.863], [8.839, 9.113, 19.63], [1.53, -0.07, 14.702], [3.498, 9.305, 23.626], [-0.003, 6.86, 23.679], [10.475, 5.105, 20.064], [4.531, -0.129, 18.448], [5.251, 9.253, 21.67], [5.244, 1.282, 21.866], [5.241, 1.818, 18.606], [8.746, 8.006, 23.253], [6.993, 5.418, 22.153], [-0.013, 0.005, 20.041], [1.421, 9.906, 17.997], [3.493, 0.169, 22.149], [6.983, 4.051, 23.63], [1.75, 9.254, 21.665], [4.422, 3.047, 15.658], [5.24, 2.757, 23.254], [7.202, -0.081, 19.953], [10.392, 7.896, 19.617], [7.491, 8.704, 16.695], [8.734, 4.005, 21.672], [6.997, 6.859, 23.68], [1.74, 4.004, 21.669], [9.925, 6.006, 16.422], [10.485, 4.051, 23.626], [3.488, 4.054, 23.627], [1.169, 5.22, 17.444], [1.3, 3.283, 14.233], [4.216, 4.603, 11.314], [8.932, 7.144, 13.151], [4.811, 2.729, 11.761], [2.347, 7.058, 18.761], [4.539, 8.14, 14.258], [9.792, 5.006, 14.697], [4.387, 0.752, 13.988], [10.12, -0.038, 12.503], [7.163, 3.016, 19.688], [2.271, 1.838, 15.495], [0.163, 9.652, 16.185], [2.039, 2.794, 18.864], [7.407, 2.112, 16.202], [3.01, 9.6, 13.482], [4.597, 5.508, 13.378], [7.574, 1.347, 18.371], [4.982, 5.189, 15.75]]}, "notes_on_the_results": {"known_limit": "Where our DFT code holds a lanthanide's 4f shell in the core, it uses pslibrary's PAW files with an added f projector. That projector was set by agreement with VASP, so a repeat in VASP isn't wholly independent. "}, "run_times": ["melt and quench of 2 cells with the learned potential PET-MAD, 64 runs (162 atoms): 2,609 to 7,715 s each on 4 vCPUs (AMD EPYC, Intel Xeon).", "r²SCAN relaxation in our DFT code, 124 runs (162 atoms): 99 to 851 s each on 16 vCPUs (AMD EPYC, Intel Xeon).", "HSE06 single point in our DFT code, 4 runs (162 atoms): 441 to 795 s each on 16 vCPUs (AMD EPYC, Intel Xeon)."]}